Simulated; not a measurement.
{"formula": "TlMnFe2Br8", "space_group": "Cm", "property": "refractive index and optical absorption", "method": {"name": "r²SCAN+U+rVV10 by independent particles, moved to HSE06's gap, without excitons, local fields, phonons or spin–orbit coupling", "program": "dft", "known_error": "We have no test on magnets, and in our tests on 54 other crystals with direct gaps over 1.2 eV, it missed the refractive index measured below the gap by 3% on average."}, "notes": ["In a magnet one shift for all transitions is crude, and those within an ion's own shell, which colour many such crystals, are missing. If p, d or f levels of Tl form a band edge, spin–orbit coupling mixes them, which can brighten a weak or forbidden transition, though not one that parity forbids, and can shrink the spread between polarisations.", "The onsets share the error of HSE06's gap. In our tests on 44 magnetic insulators of 3d metals, HSE06 missed the measured gap, mostly an edge of absorption, by 0.7 eV on average, and was usually too wide.", "Coordinates of k are in the reciprocal axes of the conventional cell.", "The remaining notes are on the crystal's structure and ground state.", "In our tests on five chlorides and bromides, the gap in r²SCAN with a U was up to 1.5 eV too narrow.", "r²SCAN+U+rVV10 can choose the wrong magnetic order, or give one to a crystal that really has none.", "With a U, an order of the d orbitals can distort a crystal far more than it really does."], "caution": "Some of these results are doubtful; see the notes after them.", "structure": {"cell": {"a": 10.642, "b": 7.517, "c": 9.395, "beta": 97.65}, "sites": [["Tl", "2a", 0, 0, 0], ["Mn", "2a", 0.0115, 0, 0.4745], ["Fe", "2a", 0.4108, 0, 0.7018], ["Fe", "2a", 0.6472, 0, 0.2669], ["Br", "2a", 0.2651, 0, 0.4884], ["Br", "2a", 0.327, 0, 0.9172], ["Br", "2a", 0.7047, 0, 0.029], ["Br", "2a", 0.7731, 0, 0.503], ["Br", "4b", 0.0452, 0.2471, 0.6963], ["Br", "4b", 0.49, 0.251, 0.2763]], "relaxed_in": "r²SCAN+U+rVV10 (U = 1.7 eV on Mn and 2.5 eV on Fe)", "starting_structure": "a calculated one from the Alexandria database"}, "values": {"refractive_index_at_long_wavelengths": 2.03, "electronic_permittivity": 4.12, "refractive_index_at_589_nm": 2.13, "refractive_index_at_589_nm_by_polarisation": {"at 3° from c": 2.09, "along b": 2.15, "nearly perpendicular to the bc plane": 2.15}, "birefringence_at_long_wavelengths": 0.068, "birefringence_at_589_nm": 0.063, "abbe_number": null, "onset_of_direct_absorption_at_1_per_μm_eV": 1.89, "onset_above_band_gap_eV": 0.25, "onset_of_direct_absorption_at_10_per_μm_eV": 2.56, "direct_absorption_at_589_nm_per_μm": 1.3, "efficiency_of_an_ideal_solar_cell_0.5_μm_thick_by_direct_absorption_percent": 20.8}, "ground_state": {"method": "r²SCAN+U+rVV10", "program": "dft", "energy_above_hull_meV_per_atom": 71, "magnetic_order": "ferrimagnetic", "kind_of_order_is_decided_in_this_method": false}, "notes_on_the_results": {"notes": ["Every transition is moved up by 0.57 eV, which makes the least direct gap 1.66 eV, as in HSE06. That is also its band gap, to within 0.02 eV.", "The transition across r²SCAN+U+rVV10's least direct gap, at a point near k = (0, 0.58, 0.5), is forbidden or nearly so: its Kane energy 2|p|²/m is under 0.01 eV. No transition at that point up to 3.0 eV higher has a mean Kane energy of 1 eV.", "Some polarisation reaches 1 per μm at 1.70 eV, and at 1.93 eV all of them do, a spread of 0.23 eV. The first polarisation lies at 12° from a and the last along b, 90° apart. In between, the strongest absorption falls back to 0.73 per μm, at 1.80 eV.", "Up to 9 eV, the mean ε₂, smoothed by 0.1 eV, has peaks of 0.39 at 2.0 eV, 1.7 at 2.7 eV, 1.5 at 3.6 eV and 4.0 at 6.9 eV.", "Light of 589 nm lies above the direct gap, so the index there is the real part of a complex one, which we haven't tested and which can change fast with the wavelength. The mean index rises by 0.1104 from 656 to 486 nm, for an Abbe number of 10.2, which doesn't count, since the crystal absorbs at or near those wavelengths.", "Sunlight (AM1.5G) offers 24.5 mA/cm² above the band gap of 1.64 eV, of which a film 500 nm thick on a mirror, with no reflection at its front, absorbs 17.0. With only the radiative loss of a perfect absorber with that gap, a film's efficiency would be 20.8%.", "The remaining notes are on the crystal's structure and ground state.", "The crystal's relaxation began in space group C2/m with 12 atoms in the primitive cell, and didn't keep that symmetry.", "The magnetic order is undecided, since the lowest states are too close to rank with confidence."]}, "run_times": {"this_property": ["HSE06 single point with band energies (12 atoms, 24 k-points, bands at 5 k-points, spin-polarised): 4.4 min on 16 vCPUs (Intel Xeon).", "r²SCAN+U+rVV10 single point with independent-particle optics (12 atoms, 120 k-points, 60-point k-mesh for the optics, 141 bands, k·p interpolation between the k-points, spin-polarised): 2.4 min on 16 vCPUs (Intel Xeon).", "r²SCAN+U+rVV10 single point with independent-particle optics (12 atoms, 120 k-points, 1 k-point for the optics, 35 empty bands, spin-polarised): 2.2 min on 16 vCPUs (Intel Xeon).", "Together these used 2.4 vCPU-hours."]}}